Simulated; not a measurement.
{"formula": "Ag3In5", "space_group": "P6_3/mcm", "property": "electric field gradients and quadrupole couplings", "method": {"name": "r²SCAN", "program": "dft", "known_error": "In our tests on 74 crystals, 83 quadrupole couplings of various elements lay typically 10% from the measured ones, and within 25% four times in five, though small ones can be far off."}, "notes": ["The gradients are for atoms at rest. Vzz is the tensor's principal value of largest size. A coupling is the size of eQVzz/h, for the isotope's tabulated quadrupole moment Q (Stone, IAEA, INDC(NDS)-0833, 2021). A site's number counts its element's sites in the structure's order.", "Spin–orbit coupling is left out, which can move the gradients at and beside In. In our tests it moved some heavy elements' by next to nothing, and Bi's in Bi₂Se₃ by over half."], "caution": "Some of these results are doubtful; see the notes after them.", "values": {"sites": {"Ag": {"Vzz_1e21_V_per_m2": 1.09, "asymmetry": 0.75}, "In1": {"Vzz_1e21_V_per_m2": -5.93, "asymmetry": 0.0, "Vzz_axis": "along c (towards a neighbouring In)", "isotope": "115In", "quadrupole_coupling_size_MHz": 111, "highest_NQR_line_MHz": 18.5}, "In2": {"Vzz_1e21_V_per_m2": -3.38, "asymmetry": 0.96, "Vzz_axis": "at right angles to c (towards a neighbouring Ag)", "isotope": "115In", "quadrupole_coupling_size_MHz": 63.0, "highest_NQR_line_MHz": 9.67}}}, "structure": {"cell": {"a": 8.54, "c": 5.728}, "sites": [["Ag", "6g", 0.4175, 0, 0.25], ["In", "4d", "1/3", "2/3", 0], ["In", "6g", 0.771, 0, 0.25]], "relaxed_in": "r²SCAN", "starting_structure": "a calculated one from the Alexandria database"}, "ground_state": {"method": "r²SCAN", "program": "dft", "energy_above_hull_meV_per_atom": 109, "magnetic_order": "none"}, "notes_on_the_results": {"notes": ["By Löwdin's projections, In1's p orbital along the axis of Vzz holds 0.76 electrons, and the two across it 0.75 each on average; In2's p orbital along the axis of Vzz holds 0.64 electrons, and the two across it 0.58 each on average. These counts move charge from anions to cations, so they compare only between sites with like neighbours, and to about 0.03 electron. In our tests an imbalance of under 0.2 electron followed the gradient poorly.", "At Ag, a coarser mesh of k-points may change the gradient by up to a quarter, or by 0.04 × 10²¹ V/m² where it is small.", "Where the asymmetry is near 1, Vzz's sign and axis say little."]}, "run_times": {"this_property": ["r²SCAN single point with electric field gradients (16 atoms, 704 k-points): 17 s on 16 vCPUs (Intel Xeon).", "r²SCAN single point with electric field gradients (16 atoms, 324 k-points): 48 s on 4 vCPUs (Intel Xeon).", "r²SCAN single point (16 atoms, 324 k-points): 33 s on 4 vCPUs (AMD EPYC).", "Together these used 9.9 vCPU-minutes."]}}